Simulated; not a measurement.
{"formula": "Rh3Cu4", "space_group": "I4/mmm", "property": "relaxed structure and formation energy", "method": {"name": "r²SCAN", "program": "dft", "known_error": "On alloys and other crystals with few anions or none in our tests, it missed measured formation enthalpies by 0.05 eV per atom and volumes by 1.5% on average. Its competing phases and elements may have used any of our builds. Put on one zero, their energies agreed within 0.13 meV per atom in nine of ten, but about one magnetic run in fifty ended in another state."}, "notes": ["A learned potential took the relaxation's first steps, and DFT finished it. No distortion of lower symmetry was looked for, except any that an order of spins or orbitals brings, so the crystal may be unstable against one.", "The hull is built from a list of measured and predicted phases of these elements, in the same method. Most of those were relaxed by a learned potential and then loosely by DFT, which in a few left the potential's cell as it was.", "In our tests the cohesive energies of 22 transition metals missed by 0.4 eV per atom on average, and a compound carries its elements' errors in proportion.", "The states at the Fermi level are averaged over about 0.1 eV.", "A label such as Rh1 counts that element's sites, in the structure's order.", "The formation energy is relative to fcc Rh and fcc Cu.", "Our list of phases has no other structure of this formula, so none was compared.", "The calculation leaves out spin–orbit coupling, which is strong on Rh, and can change or remove the moments, and with them the order and any gap.", "r²SCAN can give a metal moments that are too large, or that the real one lacks, and can choose the wrong order."], "caution": "Some of these results are doubtful; see the notes after them.", "structure": {"cell": {"a": 2.678, "c": 24.524}, "sites": [["Rh", "2a", 0, 0, 0], ["Rh", "4e", 0, 0, 0.2871], ["Cu", "4e", 0, 0, 0.1385], ["Cu", "4e", 0, 0, 0.4274]], "relaxed_in": "r²SCAN", "before_relaxation": {"source": "a calculated one from the Alexandria database", "space_group": "I4/mmm", "cell": {"a": 2.713, "c": 24.86}, "sites": [["Rh", "2a", 0, 0, 0], ["Rh", "4e", 0, 0, 0.287], ["Cu", "4e", 0, 0, 0.1386], ["Cu", "4e", 0, 0, 0.4278]]}}, "values": {"formation_energy_eV_per_atom": 0.048, "energy_above_hull_meV_per_atom": 48, "cohesive_energy_eV_per_atom": 4.51, "band_gap_eV": 0.0, "states_at_fermi_level_per_eV_per_atom": 0.82, "unenhanced_sommerfeld_coefficient_mJ_per_K2_per_mol_of_atoms": 1.94, "density_g_per_cm3": 10.63, "volume_Å3_per_atom": 12.56, "magnetic_order": "antiferromagnetic", "kind_of_order_is_decided_in_this_method": false, "net_moment_μB_per_formula_unit": 0.0, "dimensions_of_bonding": 3, "is_polar": false, "nearest_neighbours_Å": {"Cu–Cu": 2.49, "Rh–Cu": 2.6, "Rh–Rh": 2.63}, "neighbours": {"Rh1": "8 Cu at 2.60 Å and 4 Rh at 2.68 Å [cuboctahedron]", "Rh2": "8 Rh (4 at 2.63 and 4 at 2.68 Å) and 4 Cu at 2.63 Å [cuboctahedron]", "Cu1": "8 Cu (4 at 2.49 and 4 at 2.68 Å) and 4 Rh at 2.63 Å [cuboctahedron]", "Cu2": "8 Cu (4 at 2.49 and 4 at 2.68 Å) and 4 Rh at 2.60 Å [cuboctahedron]"}, "lowest_mixture_of_other_formulas": [{"formula": "Cu", "share_of_atoms": 0.571}, {"formula": "Rh", "share_of_atoms": 0.429}], "energy_above_that_mixture_meV_per_atom": 48}, "notes_on_the_results": {"notes": ["The magnetic order is undecided, since the lowest states are too close to rank with confidence."]}, "run_times": {"relaxation_and_ground_state": ["The learned potential PET-MAD, first guess at the structure, which DFT may not use (7 atoms): 15 s on 4 vCPUs (AMD EPYC).", "r²SCAN single point, 9 runs: from 5 s (7 atoms, 324 k-points, light settings) to 29 s (7 atoms, 968 k-points, spin-polarised) on 4 vCPUs, summing to 2.5 min.", "r²SCAN single point, 3 runs (spin-polarised): from 12 s (14 atoms, 484 k-points) to 1.8 min (28 atoms, 400 k-points, light settings) on 16 vCPUs (AMD EPYC), summing to 2.2 min.", "r²SCAN relaxation (7 atoms, 400 k-points, spin-polarised, 6 steps): 12 s on 16 vCPUs (AMD EPYC).", "r²SCAN single point (14 atoms, 200 k-points, spin-polarised, light settings): 2.0 min on 4 vCPUs (Intel Xeon).", "r²SCAN single point, 2 runs (28 atoms, spin-polarised, light settings): 2.3 min (200 k-points) and 19 min (400 k-points) on 16 vCPUs.", "r²SCAN single point with band energies (14 atoms, 484 k-points, bands at 147 k-points, spin-polarised): 26 s on 16 vCPUs (AMD EPYC).", "Together these used 6.7 vCPU-hours."]}}